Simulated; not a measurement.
{"formula": "Rb2Na2OsO6", "space_group": "C2/m", "property": "spin–orbit splittings at the band edges", "method": {"name": "r²SCAN with spin–orbit coupling", "program": "dft", "known_error": "In our tests on 11 semiconductors with no atom heavier than tellurium, r²SCAN's split-off energies were typically 5% under the measured ones (in Carrier and Wei, arXiv:cond-mat/0403409), while its gaps are usually too narrow, and its spin splittings have had only one test against measurement (Sakano et al., arXiv:1205.3005)."}, "notes": ["The bands, and so the gap, were made self-consistent with spin–orbit coupling, with no atom moved.", "The crystal has an inversion, which with time reversal keeps every level twofold, so no band's spins are split.", "Coordinates of k are in the reciprocal axes of the conventional cell.", "The remaining notes are on the crystal's structure and ground state.", "The gap in r²SCAN is typically 20 to 30% too narrow, by our tests."], "values": {"r²SCAN_gap_without_the_coupling_eV": 1.62, "r²SCAN_gap_with_the_coupling_eV": 1.56, "valence_top_at": "zone-boundary point k = (0, 1, 0)", "conduction_bottom_at": "zone-boundary point k = (0, 1, 0)", "valence_spin_splitting_meV": 0, "valence_spin_splitting_coefficient_α_eV_Å": 0, "conduction_spin_splitting_meV": 0, "conduction_spin_splitting_coefficient_α_eV_Å": 0}, "structure": {"cell": {"a": 5.923, "b": 9.668, "c": 6.625, "beta": 109.32}, "sites": [["Rb", "4g", 0, 0.1803, 0], ["Na", "4h", 0, 0.3396, 0.5], ["Os", "2c", 0, 0, 0.5], ["O", "4i", 0.1984, 0, 0.3326], ["O", "8j", 0.1897, 0.1361, 0.6716]], "relaxed_in": "r²SCAN", "starting_structure": "a calculated one from the Alexandria database"}, "ground_state": {"method": "r²SCAN", "program": "dft", "energy_above_hull_meV_per_atom": 32, "magnetic_order": "none"}, "notes_on_the_results": {"notes": ["Without the coupling, neither edge is a threefold level that lies clear of the other bands, so no split-off energy is given."]}, "run_times": {"this_property": ["r²SCAN+SOC single point with band energies (11 atoms, 63 k-points, with a search for the band edges over many further k-points): 14 s on 16 vCPUs (Intel Xeon)."]}}